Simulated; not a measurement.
{"title": "Ligand swap with a co-reactant, on α-cristobalite SiO₂(101) with 4.9 single silanols per nm²: first GeCl₄ binds at O–H and loses Cl as HCl; and in this step Te(SiMe₃)₂ binds to the grafted group, whose Cl leaves with one SiMe₃", "sort": "ligand swap with a co-reactant", "process": "Steps of this sort occur in a co-reactant's half-cycle of atomic layer deposition. These molecules and this surface are one of many combinations that were calculated for comparison, and need not be a working process.", "equation": "O–GeCl₃* + Te(SiMe₃)₂ → O–GeCl₂(Te(SiMe₃))* + SiMe₃Cl", "notation": "A star marks what is bound to the surface. The atoms before a grafted atom count the surface's hydrogens that its ligands have taken, and it may be bonded to more. SiMe₃ is trimethylsilyl.", "surface": "α-cristobalite SiO₂(101) with 4.9 single silanols per nm², carrying the product of O–H* + GeCl₄ → O–GeCl₃* + HCl. Its Ge atom is bonded to one O of the face's own", "molecules": ["GeCl₄, germanium tetrachloride", "Te(SiMe₃)₂, bis(trimethylsilyl)tellurium"], "series": [{"series": "on α-cristobalite SiO₂(101) with 4.9 single silanols per nm²: first GeL₄ binds at O–H and loses L as HL; and in this step Te(SiMe₃)₂ binds to the grafted group, whose L leaves with one SiMe₃", "what_changes": "the ligand L", "here": "Cl"}, {"series": "on α-cristobalite SiO₂(101) with 4.9 single silanols per nm²: first GeCl₄ binds at O–H and loses Cl as HCl; and in this step a molecule binds to the grafted group, whose Cl leaves with one SiMe₃", "what_changes": "the molecule", "here": "Te(SiMe₃)₂"}], "method": {"slab": "The slab was cut from the bulk crystal, with two sheets of tetrahedra. Its lowest layers are held at the bulk's places, and their cut bonds are capped with H. Its top was annealed with the learned potential PET-MAD-S 1.6, and r²SCAN+rVV10 then chose among several forms. The cell has r²SCAN+rVV10's own lattice constants. For this record DFT relaxed all but the 40 held atoms of the slab's 115 (GeSi₃₂H₁₅O₆₄Cl₃), in a periodic cell of 12.86 by 12.86 Å at 99° (1.63 nm²) that is 27.5 Å high. Any DFT that went into making the slab beforehand, as for its lattice constants, was done in our DFT code, another plane-wave PAW code.", "dft": "Plane-wave PAW DFT in VASP 6.6.1, with a cutoff of 500 eV, the Γ point alone, Gaussian smearing of 0.01 eV and a dipole correction. Each gas is one molecule in a box, at the same cutoff. The PAW datasets are VASP's C_GW_new, Cl_h, Ge_d, H_GW, O_GW_new, Si and Te, whose projectors are applied in real space on slabs. Structures were converged on r²SCAN+rVV10's own forces, to 0.03 eV/Å unless a doubt says otherwise, by our optimiser, in which a learned potential only chooses the next point. Each energy is then a single point from a fresh start, with its total moment held at a whole number. Where a closed shell on a slab had orbitals that polarise easily, or a narrow gap, a start with opposed moments was tried too, and a triplet if that won, if the gap was narrow or, in r²SCAN+rVV10, if one atom had filled and empty levels close together. A molecule with a small gap was tried at other total moments. Other methods began from r²SCAN+rVV10's moments, and on a slab kept an open shell's total. The lowest state is given, and that search can miss a lower one. The values in HSE06-D3(BJ), rev-vdW-DF2 and RPBE are such single points on r²SCAN+rVV10's structures, and not those methods' own minima or saddles. RPBE has no dispersion term, so can put a state that dispersion binds, as it does a large adsorbed molecule, far too high. Short launches in RPBE start each run, seed its spins, and print the charges of r²SCAN+rVV10's orbitals, which they then hold still. Their energies and forces, of which VASP can warn, aren't used.", "search": "Paths were searched with the potential PET-MAD (PET-MAD-S 1.6, learned from r²SCAN without spin), with D3(BJ) added. From 3 choices of reacting atoms it relaxed 224 poses with the bonds half made, tried to climb from 36 of them to saddles, and drove the bonds from 20 other starts, and found 39 paths, repeats included. A second learned potential made 192 further searches for saddles and relaxed 200 poses of the adsorbed gas. The path that is given began as the second potential's proposal. 10 of the lowest paths were then tried in DFT. The record gives one that runs downhill from the gas if there is one, and otherwise the lowest, preferring those without side reactions. Each saddle has a negative curvature in DFT, and was followed down on both sides. A lower path, or another reaction altogether, may exist. Any barrier between the gas and the path's start wasn't searched for in DFT.", "clusters": "A value “on a cluster” is the slab's in HSE06-D3(BJ), plus the named method's less HSE06-D3(BJ)'s on C6H19Cl3GeOSi2Te, which is cut from each structure around the reacting atoms, with H on its 1 cut bonds. A gas is its own cluster. Those runs are PySCF's, all-electron and scalar-relativistic (X2C), with density fitting and no counterpoise correction. The functionals are in x2c-TZVPPall with added diffuse functions, and the VV10 and rVV10 terms are evaluated on densities that were converged without them. Whatever the cluster leaves out, such as most of a molecule's binding by dispersion, stays the hybrid's. As a test of the cut, the change from r²SCAN+rVV10 to HSE06-D3(BJ) in the barrier differs by 0.03 eV between cluster and slab, or 4% of that value. In six other cases, ωB97M-V's values on a cluster lay a mean 0.07 eV (6%) from its values on the whole slab in our DFT code, mostly binding more, and 0.19 eV (25%) for one adsorption.", "zero_point_terms": "They are harmonic, from the vibrations of 20 atoms at and around the reacting bonds, with all the others held. Each is for r²SCAN+rVV10's own states, and needn't suit a method whose value is between others. None is given for a value whose free molecule isn't wholly among those atoms. DFT's are from central differences of 0.03 Å, which soften the turning of an X–H, so that a free H₂'s or HF's reads up to about 200i cm⁻¹. "}, "known_errors": ["This sort of step hasn't been checked against measurements. Where 17 of our saddles' energies from the gas were set against experiments, mostly for small molecules on silicon and metals, r²SCAN+rVV10 was off by 0.38 eV on average (70% of their mean size), and too low in 16. On the same structures the error was 0.30 eV (55%) in rev-vdW-DF2, 0.28 eV (51%) in RPBE. These checks, and any counts of repeated searches, are from calculations in our DFT code, another code. On our DFT code's structures for 81 cases, VASP's barriers and energies differed from that code's by a mean 0.016 eV in r²SCAN+rVV10 (1.4% of their mean size), by 0.009 eV or less in HSE06-D3(BJ) and RPBE (under 1%), and by 0.031 eV in rev-vdW-DF2 (3%). In the 38 quickest of 64 cases that were repeated whole, r²SCAN+rVV10's values differed by a median 0.013 eV (1%). But three of those searches ended with another path or site, and had values up to fourfold, or 1.5 eV, apart.", "In 97 random steps of this kind, searched with one potential, a second search with twice the tries found a path more than 0.1 eV lower, or one with no barrier, in 16, where barriers averaged 0.9 eV. Three slower ones hadn't ended, and neither search can find a mechanism that wasn't among its routes.", "In our DFT code, a finer k-mesh moved barriers and reaction energies by under 0.01 eV on average (under 1%), and by 0.17 eV at most.", "Energies are electronic ones, extrapolated to no smearing, with no zero-point, thermal or entropy terms and no spin–orbit coupling. They hold for this slab and coverage, and the slab's size wasn't varied for this case."], "reacting_bonds": {"site_and_mechanism": "through a ring of four atoms", "bonds_to_form": ["Ge112–Te116", "Si118–Cl115"], "bonds_to_break": ["Te116–Si118"], "bonds_free_to_break_or_stay": ["Ge112–Cl115"]}, "outcome": "One saddle was found on the path.", "values": [{"quantity": "barrier", "definition": "The energy of the saddle less that of the adsorbed complex. The path itself starts 0.36 eV above the latter, and no barrier between those two was calculated.", "eV": {"r²SCAN+rVV10": 0.79, "HSE06-D3(BJ)": 0.8, "rev-vdW-DF2": 0.66, "RPBE": 0.99, "ωB97M-V on a cluster": 0.85}, "agreement": "The slab's 3 methods with dispersion span 0.14 eV, or 18% of r²SCAN+rVV10's value.", "zero_point_term_to_add_eV": {"r²SCAN+rVV10": 0.0}}, {"quantity": "saddle's energy from the gas", "definition": "The energy of the saddle less that of the reactants apart. It's negative where the saddle lies below the gas's level.", "eV": {"r²SCAN+rVV10": -0.09, "HSE06-D3(BJ)": -0.23, "rev-vdW-DF2": -0.18, "RPBE": 1.41, "ωB97M-V on a cluster": -0.15}, "agreement": "The slab's 3 methods with dispersion agree on the sign, and span 0.14 eV. RPBE, without dispersion, has the opposite sign to r²SCAN+rVV10."}, {"quantity": "reverse barrier", "definition": "The energy of the saddle less that of the path's end.", "eV": {"r²SCAN+rVV10": 1.41, "HSE06-D3(BJ)": 1.46, "rev-vdW-DF2": 1.31, "RPBE": 1.73, "ωB97M-V on a cluster": 1.55}, "agreement": "The slab's 3 methods with dispersion span 0.15 eV, or 11% of r²SCAN+rVV10's value.", "zero_point_term_to_add_eV": {"r²SCAN+rVV10": 0.01}}, {"quantity": "largest rise", "definition": "Each method's own largest rise from one state to a later one, between the reactants and the products, among the states that it calculated. In r²SCAN+rVV10 it's from the adsorbed complex to the saddle.", "eV": {"r²SCAN+rVV10": 0.79, "HSE06-D3(BJ)": 0.8, "rev-vdW-DF2": 0.66, "RPBE": 1.41, "ωB97M-V on a cluster": 0.85}, "agreement": "The slab's 3 methods with dispersion span 0.14 eV, or 18% of r²SCAN+rVV10's value.", "zero_point_term_to_add_eV": {"r²SCAN+rVV10": 0.0}}, {"quantity": "adsorption energy", "definition": "The energy of the adsorbed complex less that of the reactants apart. It's negative where the gas binds, before it reacts. Only places near the reacting sites were searched.", "eV": {"r²SCAN+rVV10": -0.88, "HSE06-D3(BJ)": -1.03, "rev-vdW-DF2": -0.85, "RPBE": 0.42, "ωB97M-V on a cluster": -1.0}, "agreement": "The slab's 3 methods with dispersion agree on the sign, and span 0.18 eV, or 20% of r²SCAN+rVV10's value. RPBE, without dispersion, has the opposite sign to r²SCAN+rVV10."}, {"quantity": "reaction energy", "definition": "The energy of the products apart less that of the reactants apart. It's negative where the step releases energy. The surface after was relaxed from this path's end, and may not be in its lowest form.", "eV": {"r²SCAN+rVV10": -1.01, "HSE06-D3(BJ)": -1.08, "rev-vdW-DF2": -1.03, "RPBE": -0.61, "ωB97M-V on a cluster": -1.1}, "agreement": "The slab's 3 methods with dispersion agree on the sign, and span 0.07 eV, or 7% of r²SCAN+rVV10's value. RPBE, without dispersion, has the same sign as r²SCAN+rVV10."}, {"quantity": "reaction energy to the lowest product found", "definition": "The same equation's energy, to the lowest product of a separate search over sites and conformers, which a learned potential proposed and DFT relaxed. No path to that product was calculated. This case's series take this value. Its route or site, before it relaxed: through a ring of four atoms. In it Ge112 is bonded to O98, Cl115, Cl114 and Te116; Te116 is bonded to Ge112 and Si131. It's the lower of the two in r²SCAN+rVV10, but in RPBE the product of the plain reaction energy lies lower.", "eV": {"r²SCAN+rVV10": -1.09, "HSE06-D3(BJ)": -1.14, "rev-vdW-DF2": -1.07, "RPBE": -0.54}, "agreement": "The slab's 3 methods with dispersion agree on the sign, and span 0.07 eV, or 6% of r²SCAN+rVV10's value. RPBE, without dispersion, has the same sign as r²SCAN+rVV10."}, {"quantity": "reaction energy before anything leaves", "definition": "The energy of the path's end less that of the reactants apart.", "eV": {"r²SCAN+rVV10": -1.49, "HSE06-D3(BJ)": -1.7, "rev-vdW-DF2": -1.5, "RPBE": -0.32, "ωB97M-V on a cluster": -1.7}, "agreement": "The slab's 3 methods with dispersion agree on the sign, and span 0.21 eV, or 14% of r²SCAN+rVV10's value. RPBE, without dispersion, has the same sign as r²SCAN+rVV10."}, {"quantity": "desorption energy of what leaves", "definition": "The energy of the products apart less that of the path's end. It includes the surface's relaxation afterwards, and no barrier to it was searched for.", "eV": {"r²SCAN+rVV10": 0.48, "HSE06-D3(BJ)": 0.61, "rev-vdW-DF2": 0.47, "RPBE": -0.28, "ωB97M-V on a cluster": 0.59}, "agreement": "The slab's 3 methods with dispersion agree on the sign, and span 0.14 eV, or 29% of r²SCAN+rVV10's value. RPBE, without dispersion, has the opposite sign to r²SCAN+rVV10.", "zero_point_term_to_add_eV": {"r²SCAN+rVV10": -0.02}}], "rate_constants": {"about": "log₁₀ of rates in s⁻¹ over one saddle at one site, by harmonic transition-state theory. Each takes its method's energies, and r²SCAN+rVV10's quantum vibrations of the atoms that the zero-point terms cover, with those under 50 cm⁻¹ raised to that. The spread is that of the methods with dispersion. It isn't the whole error, since tunnelling, other paths, anharmonic motion and the other atoms' entropy are left out. None is given where a barrier is too low for the theory, or from a molecule that the method binds by under 3kT. They haven't been checked against measurements, and aren't rates of growth or etching.", "tables": [{"of": "From the adsorbed complex over the saddle. The molecule can desorb instead, so this doesn't rank gases by how readily they react.", "rates": [{"celsius": 100, "log10_per_second": {"r²SCAN+rVV10": 1.1, "HSE06-D3(BJ)": 1.0, "rev-vdW-DF2": 2.8, "RPBE": null, "ωB97M-V on a cluster": 0.3}, "spread_in_decades": 2.5}, {"celsius": 200, "log10_per_second": {"r²SCAN+rVV10": 3.3, "HSE06-D3(BJ)": 3.2, "rev-vdW-DF2": 4.7, "RPBE": null, "ωB97M-V on a cluster": 2.7}, "spread_in_decades": 2.0}, {"celsius": 300, "log10_per_second": {"r²SCAN+rVV10": 4.8, "HSE06-D3(BJ)": 4.7, "rev-vdW-DF2": 5.9, "RPBE": null, "ωB97M-V on a cluster": 4.3}, "spread_in_decades": 1.6}, {"celsius": 400, "log10_per_second": {"r²SCAN+rVV10": 5.8, "HSE06-D3(BJ)": 5.8, "rev-vdW-DF2": 6.8, "RPBE": null, "ωB97M-V on a cluster": 5.4}, "spread_in_decades": 1.4}]}, {"of": "Backwards from the path's end over the saddle. The molecule can desorb instead, so this doesn't rank gases by how readily they react.", "rates": [{"celsius": 100, "log10_per_second": {"r²SCAN+rVV10": -7.4, "HSE06-D3(BJ)": -8.2, "rev-vdW-DF2": -6.2, "RPBE": null, "ωB97M-V on a cluster": -9.4}, "spread_in_decades": 3.2}, {"celsius": 200, "log10_per_second": {"r²SCAN+rVV10": -3.4, "HSE06-D3(BJ)": -4.0, "rev-vdW-DF2": -2.4, "RPBE": null, "ωB97M-V on a cluster": -4.9}, "spread_in_decades": 2.5}, {"celsius": 300, "log10_per_second": {"r²SCAN+rVV10": -0.8, "HSE06-D3(BJ)": -1.3, "rev-vdW-DF2": 0.0, "RPBE": null, "ωB97M-V on a cluster": -2.1}, "spread_in_decades": 2.1}, {"celsius": 400, "log10_per_second": {"r²SCAN+rVV10": 1.0, "HSE06-D3(BJ)": 0.6, "rev-vdW-DF2": 1.7, "RPBE": null, "ωB97M-V on a cluster": -0.1}, "spread_in_decades": 1.8}]}]}, "notes": ["HSE06-D3(BJ)'s exact exchange is on VASP's coarser grid (PRECFOCK = Fast). "], "states": {"about": "All of these are r²SCAN+rVV10's, unless a key names another method. An atom's number is its place in the cell, and a bonded neighbour is any atom within about 1.3 times the sum of the covalent radii, which at a saddle can be a mere contact. Energies count from the surface before the step, with any arriving gas far away. An imaginary wavenumber is from DFT's curvature along a direction that the optimiser's model gave, so its size is roughly a lower limit. A slab's gap and edges are those of the whole thin slab at its k-points, surface states and underside included, so they aren't the material's own. Where a molecule has no bound empty level, its LUMO is a state of its box. The dipole is the whole cell's, and is positive where its positive end is on top. Bader's charges are from VASP's smooth valence density, in basins that critic2 found, and in tests lay up to 0.23 e from those of our DFT code (about 6% of Si's, and 10% of H's). ", "in_order": [{"state": "the surface before the step", "is": "a minimum", "lengths_Å": {"Ge112–Cl115": 2.11}, "bonded_neighbours_Å": {"Ge112": "O98 1.74, Cl113 2.11, Cl115 2.11, Cl114 2.12", "Cl115": "Ge112 2.11"}, "bader_charges_e": {"Ge112": 2.09, "Cl115": -0.49}, "gap_eV": {"r²SCAN+rVV10": 5.13, "HSE06-D3(BJ)": 6.45}, "band_edges_from_the_vacuum_eV": {"r²SCAN+rVV10": {"highest_filled": -8.19, "lowest_empty": -3.06}, "HSE06-D3(BJ)": {"highest_filled": -9.11, "lowest_empty": -2.66}}, "dipole_e_Å": -0.07}, {"state": "the arriving gas", "is": "a molecule of Si₂C₆H₁₈Te", "lengths_Å": {"Te116–Si118": 2.52}, "bonded_neighbours_Å": {"Te116": "Si131 2.52, Si118 2.52", "Si118": "C120 1.87, C119 1.87, C117 1.87, Te116 2.52"}, "bader_charges_e": {"Te116": -0.88, "Si118": 2.47}, "homo_lumo_gap_eV": {"r²SCAN+rVV10": 4.7, "HSE06-D3(BJ)": 4.9}}, {"state": "the adsorbed complex", "is": "a minimum off the path, the lowest that was found with the gas whole, which may lie at another site", "energy_eV": -0.88, "lengths_Å": {"Te116–Si118": 2.54, "Te116–H102": 2.53, "Te116–O105": 3.5}, "bonded_neighbours_Å": {"H102": "O105 0.98", "O105": "H102 0.98, Si81 1.61", "Te116": "Si131 2.54, Si118 2.54", "Si118": "C119 1.86, C117 1.87, C120 1.87, Te116 2.54"}, "bader_charges_e": {"H102": 0.64, "O105": -1.49, "Te116": -0.88, "Si118": 2.49, "sum over the atoms from the gas": 0.1}, "gap_eV": {"r²SCAN+rVV10": 2.63, "HSE06-D3(BJ)": 3.42}, "dipole_e_Å": 0.04}, {"state": "the path's start", "is": "a minimum", "energy_eV": -0.52, "lengths_Å": {"Ge112–Te116": 2.65, "Si118–Cl115": 3.49, "Te116–Si118": 2.64, "Ge112–Cl115": 2.39}}, {"state": "the saddle", "is": "a saddle", "energy_eV": -0.09, "lengths_Å": {"Ge112–Te116": 2.56, "Si118–Cl115": 2.53, "Te116–Si118": 2.93, "Ge112–Cl115": 3.18}, "angles_deg": {"Si118–Te116–Ge112": 105, "Cl115–Ge112–Te116": 70, "Te116–Si118–Cl115": 75, "Ge112–Cl115–Si118": 99}, "bonded_neighbours_Å": {"Ge112": "O98 1.76, Cl114 2.14, Cl113 2.17, Te116 2.56", "Cl115": "Si118 2.53", "Te116": "Ge112 2.56, Si131 2.60, Si118 2.93", "Si118": "C117 1.86, C119 1.86, C120 1.89, Cl115 2.53, Te116 2.93"}, "bader_charges_e": {"Ge112": 1.66, "Cl115": -0.73, "Te116": -0.31, "Si118": 2.53}, "gap_eV": {"r²SCAN+rVV10": 3.19, "HSE06-D3(BJ)": 3.94}, "dipole_e_Å": 0.73}, {"state": "the path's end", "is": "a minimum", "energy_eV": -1.49, "lengths_Å": {"Ge112–Te116": 2.5, "Si118–Cl115": 2.11, "Te116–Si118": 4.95, "Ge112–Cl115": 3.98}, "bonded_neighbours_Å": {"Ge112": "O98 1.76, Cl114 2.15, Cl113 2.20, Te116 2.50", "Cl115": "Si118 2.11", "Te116": "Ge112 2.50, Si131 2.58", "Si118": "C117 1.84, C120 1.85, C119 1.86, Cl115 2.11"}, "bader_charges_e": {"Ge112": 1.58, "Cl115": -0.77, "Te116": -0.34, "Si118": 2.78}, "gap_eV": {"r²SCAN+rVV10": 3.01, "HSE06-D3(BJ)": 3.76}, "dipole_e_Å": 0.56}, {"state": "the surface after the step", "is": "a minimum", "lengths_Å": {"Ge112–Te116": 2.5}, "bonded_neighbours_Å": {"Ge112": "O98 1.77, Cl114 2.16, Cl113 2.17, Te116 2.50", "Te116": "Ge112 2.50, Si131 2.58"}, "bader_charges_e": {"Ge112": 1.58, "Te116": -0.35}, "gap_eV": {"r²SCAN+rVV10": 3.09, "HSE06-D3(BJ)": 3.84}, "band_edges_from_the_vacuum_eV": {"r²SCAN+rVV10": {"highest_filled": -5.97, "lowest_empty": -2.88}, "HSE06-D3(BJ)": {"highest_filled": -6.38, "lowest_empty": -2.54}}, "dipole_e_Å": 0.29}, {"state": "the leaving gas", "is": "a molecule of SiC₃H₉Cl", "lengths_Å": {"Si118–Cl115": 2.08}, "bonded_neighbours_Å": {"Cl115": "Si118 2.08", "Si118": "C120 1.86, C117 1.86, C119 1.86, Cl115 2.08"}, "bader_charges_e": {"Cl115": -0.79, "Si118": 2.81}, "homo_lumo_gap_eV": {"r²SCAN+rVV10": 7.06, "HSE06-D3(BJ)": 7.34}}]}, "structures": {"about": "Positions in Å of the reacting groups and the atoms that hold them, with the vacuum along +z. The slab is periodic in its plane, so two bonded atoms may be printed a cell apart. The minima and saddles are r²SCAN+rVV10's.", "the path's start": "O98 1.51 11.26 13.85; Ge112 1.03 10.75 15.47; Cl113 2.66 9.12 15.52; Cl114 1.95 11.79 17.13; Cl115 -0.66 12.44 15.42; Te116 -0.90 8.93 15.59; C117 -3.77 11.22 15.90; Si118 -2.75 10.15 17.03; C119 -1.90 11.07 18.40; C120 -3.77 8.76 17.73; H121 -3.94 12.19 16.39; H122 -3.30 11.41 14.94; H123 -4.74 10.76 15.72; H124 -2.69 11.49 19.05; H125 -1.29 11.90 18.03; H126 -1.28 10.42 19.02; H127 -4.07 8.04 16.97; H128 -4.68 9.21 18.13; H129 -3.27 8.24 18.55; C130 0.43 7.95 18.84; Si131 0.01 7.11 17.24; C132 -1.45 5.96 17.37; C133 1.46 6.21 16.50; H134 -0.46 8.32 19.36; H135 1.12 8.78 18.69; H136 0.91 7.22 19.50; H137 -2.36 6.42 17.74; H138 -1.66 5.50 16.40; H139 -1.17 5.15 18.06; H140 2.40 6.65 16.82; H141 1.40 5.18 16.85; H142 1.44 6.20 15.40", "the saddle": "O98 1.42 11.16 13.91; Ge112 1.22 10.34 15.45; Cl113 2.72 8.78 15.47; Cl114 1.96 11.69 16.94; Cl115 -1.06 12.55 15.56; Te116 -1.07 9.21 15.64; C117 -4.07 12.05 15.63; Si118 -2.85 11.24 16.79; C119 -2.25 12.09 18.33; C120 -3.78 9.72 17.43; H121 -3.97 13.14 15.65; H122 -3.89 11.73 14.60; H123 -5.09 11.76 15.90; H124 -2.92 11.87 19.16; H125 -2.17 13.17 18.18; H126 -1.25 11.73 18.60; H127 -4.11 9.06 16.62; H128 -4.68 10.12 17.92; H129 -3.22 9.15 18.17; C130 -0.42 8.30 19.09; Si131 -0.62 7.42 17.46; C132 -2.15 6.37 17.34; C133 0.88 6.39 17.06; H134 -1.28 8.91 19.35; H135 0.46 8.95 19.07; H136 -0.27 7.56 19.89; H137 -3.09 6.93 17.44; H138 -2.16 5.85 16.38; H139 -2.12 5.61 18.13; H140 1.81 6.88 17.32; H141 0.80 5.47 17.65; H142 0.91 6.10 16.01", "the path's end": "O98 1.42 11.20 13.86; Ge112 1.29 10.47 15.46; Cl113 3.25 9.52 15.81; Cl114 1.49 12.19 16.73; Cl115 -1.86 12.75 16.30; Te116 -0.62 8.87 15.70; C117 -4.90 12.90 15.45; Si118 -3.86 12.42 16.89; C119 -4.13 13.51 18.37; C120 -4.01 10.62 17.31; H121 -4.77 13.95 15.17; H122 -4.66 12.29 14.57; H123 -5.97 12.74 15.65; H124 -5.15 13.40 18.74; H125 -3.97 14.56 18.12; H126 -3.44 13.25 19.19; H127 -3.87 9.99 16.42; H128 -5.01 10.42 17.70; H129 -3.28 10.32 18.06; C130 1.24 7.97 18.68; Si131 0.57 7.12 17.16; C132 -0.88 6.02 17.58; C133 1.88 6.18 16.24; H134 0.46 8.50 19.23; H135 2.03 8.69 18.43; H136 1.68 7.22 19.35; H137 -1.67 6.56 18.12; H138 -1.31 5.59 16.67; H139 -0.54 5.20 18.21; H140 2.75 6.79 16.01; H141 2.21 5.34 16.88; H142 1.49 5.76 15.32"}, "run_times": ["search for the lowest product with the learned potential PET-MAD and D3(BJ), 2 runs (117 to 142 atoms): 513 to 568 s each on 16 vCPUs (AMD EPYC).", "first guesses at the step's saddles with the learned potential PET-MAD and D3(BJ), 2 runs (117 to 142 atoms): 442 to 559 s each on 16 vCPUs (AMD EPYC).", "relaxations with a learned potential, and not DFT, 3 runs (115 to 142 atoms): 38 to 53 s each on one shared H100.", "checks of the proposed structures with the learned potential PET-MAD and D3(BJ), 3 runs (117 to 142 atoms): 40 to 2,620 s each on 8 vCPUs (AMD EPYC).", "search for the step's paths with the learned potential PET-MAD and D3(BJ) (142 atoms): 7,622 s on 16 vCPUs (AMD EPYC).", "searches for saddles and their ends with a learned potential, and not DFT, 3 runs (142 atoms): 61 to 152 s each on one shared H100.", "single points of a molecule or a capped cluster in HSE06-D3(BJ), ωB97M-V, r²SCAN+rVV10, in a triple-zeta basis, in PySCF, 3 runs (6 to 27 atoms): 36 to 229 s each on 8 vCPUs (Intel Xeon).", "single points of a molecule or a capped cluster in HSE06-D3(BJ), ωB97M-V, r²SCAN+rVV10, in a triple-zeta basis, in PySCF, 4 runs (19 to 33 atoms): 154 to 450 s each on 16 vCPUs (AMD EPYC, Intel Xeon)."]}